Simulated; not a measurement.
{"formula": "CaNiPd3O8", "space_group": "R-3m", "property": "relaxed structure and formation energy", "method": {"name": "r²SCAN+U (U = 2.4 eV on Ni)", "program": "dft", "known_error": "On oxides and halides with a U in our tests, it missed measured formation enthalpies by 0.03 eV per atom and volumes by 1% on average. Its competing phases and elements may have used any of our builds. Put on one zero, their energies agreed within 0.13 meV per atom in nine of ten, but about one magnetic run in fifty ended in another state."}, "notes": ["A learned potential took the relaxation's first steps, and DFT finished it. No distortion of lower symmetry was looked for, except any that an order of spins or orbitals brings, so the crystal may be unstable against one.", "The hull is built from a list of measured and predicted phases of these elements, in the same method. Most of those were relaxed by a learned potential and then loosely by DFT, which in a few left the potential's cell as it was.", "The energies of the metals with a U, and of O₂, F₂ and Cl₂, each have a shift that is fitted to measured formation enthalpies.", "A label such as O1 counts that element's sites, in the structure's order.", "The formation energy is relative to fcc Ca, Ni's fitted energy, fcc Pd (ferromagnetic in r²SCAN, unlike the real metal; the moments lower that metal by about 10 meV per Pd atom) and O₂'s fitted energy.", "Our list of phases has no other structure of this formula, so none was compared.", "Its gap is called direct or indirect in the zone of the magnetic cell, which is twice as large as the crystal's primitive cell and folds its bands.", "In our tests on oxides of divalent Mn or Ni, the gap in r²SCAN with a U was mostly too narrow, by up to 1.8 eV.", "r²SCAN+U can choose the wrong magnetic order, or give one to a crystal that really has none."], "structure": {"cell": {"a": 6.049, "c": 16.507}, "sites": [["Ca", "3a", 0, 0, 0], ["Ni", "3b", 0, 0, 0.5], ["Pd", "9d", 0.5, 0, 0.5], ["O", "6c", 0, 0, 0.227], ["O", "18h", 0.1605, 0.8395, 0.1032]], "relaxed_in": "r²SCAN+U (U = 2.4 eV on Ni)", "before_relaxation": {"source": "a calculated one, made by putting other elements into a structure from the Materials Project or the Crystallography Open Database and relaxing it with the learned potential PET-OMat", "space_group": "R-3m", "cell": {"a": 6.121, "c": 16.528}, "sites": [["Ca", "3a", 0, 0, 0], ["Ni", "3b", 0, 0, 0.5], ["Pd", "9d", 0.5, 0, 0.5], ["O", "6c", 0, 0, 0.2268], ["O", "18h", 0.16, 0.84, 0.1031]]}}, "values": {"formation_energy_eV_per_atom": -1.158, "energy_above_hull_meV_per_atom": 1, "band_gap_eV": 1.69, "gap_is_direct": true, "least_direct_gap_eV": 1.69, "density_g_per_cm3": 5.2, "volume_Å3_per_atom": 13.41, "magnetic_order": "antiferromagnetic", "kind_of_order_is_decided_in_this_method": true, "net_moment_μB_per_formula_unit": 0.0, "dimensions_of_bonding": 3, "is_polar": false, "nearest_neighbours_Å": {"Pd–O": 2.01, "Ni–O": 2.09, "Ca–O": 2.39}, "neighbours": {"Ca": "6 O at 2.39 Å", "Ni": "6 O at 2.09 Å [NiO₆ octahedron, angles 83 to 97°]", "Pd": "6 O at 2.01 Å [PdO₆ octahedron, angles 82 to 98°]", "O1": "3 Pd at 2.01 Å", "O2": "2 Pd at 2.01 Å, 1 Ni at 2.09 Å and 1 Ca at 2.39 Å"}, "shortest_distances_of_other_pairs_Å": {"Ni–Pd": 3.02, "Pd–Pd": 3.02, "Ca–Pd": 3.26}, "lowest_mixture_of_other_formulas": [{"formula": "NiPdO3", "space_group": "R-3", "share_of_atoms": 0.385, "formation_energy_eV_per_atom": -0.86, "structure_is_by_analogy": true}, {"formula": "Ca2Pd3O8", "space_group": "R-3m", "share_of_atoms": 0.333, "formation_energy_eV_per_atom": -1.524, "structure_is_by_analogy": true}, {"formula": "CaPd3O6", "space_group": "Cmmm", "share_of_atoms": 0.256, "formation_energy_eV_per_atom": -1.249, "structure_is_from": "OQMD"}, {"formula": "O2", "share_of_atoms": 0.026}], "energy_above_that_mixture_meV_per_atom": 1}, "notes_on_the_results": {"notes": ["Through its 6 O, Ca shares edges with 6 Pd, and corners with 6 Ni. Through its 6 O, Ni shares edges with 6 Pd, and corners with 6 Ca. Through its 6 O, Pd shares edges with 2 Ca, 2 Ni and 4 Pd.", "The relaxed crystal is itself among the listed phases, one from our own calculations.", "Occupations of the d shells' natural orbitals, out of 1 for each spin, with U = 2.4 eV on Ni: Ni, majority 1.00 × 5 and minority 0.99 × 3, 0.14 × 2."]}, "run_times": {"relaxation_and_ground_state": ["The learned potential PET-OMat, first guess at the structure, which DFT may not use (13 atoms): 8 s on 4 vCPUs (AMD EPYC).", "r²SCAN+U single point, 5 runs: from 7 s (13 atoms, 4×4×4 k-mesh, light settings) to 18 s (13 atoms, 6×6×6 k-mesh, spin-polarised) on 4 vCPUs (AMD EPYC), summing to 64 s.", "r²SCAN+U single point, 3 runs (26 atoms, spin-polarised): from 11 s (32 k-points, light settings) to 25 s (108 k-points) on 16 vCPUs (AMD EPYC), summing to 48 s.", "r²SCAN+U relaxation (13 atoms, 4×4×4 k-mesh, spin-polarised, 6 steps): 8 s on 16 vCPUs (AMD EPYC).", "r²SCAN+U single point with band energies, 3 runs (26 atoms, 108 k-points, spin-polarised): from 26 s (bands at 37 k-points) to 43 s (bands at 49 k-points) on 16 vCPUs (AMD EPYC), summing to 1.8 min.", "Together these used 49 vCPU-minutes."]}}